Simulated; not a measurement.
{"formula": "Ca2Ni4RhAs3", "space_group": "P-4m2", "property": "magnetic ground state among collinear orders", "method": {"name": "r²SCAN", "program": "dft", "known_error": "On metals of V to Ni other than oxides and halides in our tests, it told rightly whether a magnet has a net moment or is an antiferromagnet in 82 of 96, made strong magnets' net moments 14% too large on average, and gave moments to 13 of 22 that have no magnetic order. Its competing phases and elements may have used any of our builds. Put on one zero, their energies agreed within 0.13 meV per atom in nine of ten, but about one magnetic run in fifty ended in another state."}, "notes": ["The moments are spins alone, and a site's is that within a sphere whose radius is about 0.4 of its atom's shortest bond.", "A label such as Ni3 counts that element's sites, in the structure's order.", "Plain r²SCAN's moments in the antiferromagnetic metals that we tested were about right where the measured ones are large, but 1 to 2 μB too high where those are about 2 μB or less. Plain r²SCAN also gives moments, small or large, to many metals that have no magnetic order."], "caution": "Some of these results are doubtful; see the notes after them.", "structure": {"cell": {"a": 4.032, "c": 9.796}, "sites": [["Ca", "2g", 0, 0.5, 0.2484], ["Ni", "1a", 0, 0, 0], ["Ni", "1b", 0.5, 0.5, 0], ["Ni", "2g", 0, 0.5, 0.634], ["Rh", "1c", 0.5, 0.5, 0.5], ["As", "1d", 0, 0, 0.5], ["As", "2g", 0, 0.5, 0.8707]], "relaxed_in": "r²SCAN", "starting_structure": "a calculated one from the Alexandria database"}, "values": {"magnetic_order": "antiferromagnetic", "kind_of_order_is_decided_in_this_method": false, "net_moment_μB_per_formula_unit": 0.0, "site_moments_μB": {"Ni3": [0.37, -0.37], "Rh": [0.5, -0.5]}, "list_of_orders": [{"order": "parallel spins", "energy_meV_per_magnetic_atom": 0}, {"order": "the ground state's order (spins opposed in none of the bridged Ni3–Ni3 pairs at 4.03 Å and all of the Ni3–Ni3 pairs at 7.72 Å)", "energy_meV_per_magnetic_atom": 1.7}, {"order": "spins opposed in all of the bridged Ni3–Ni3 pairs at 4.03 Å (0.2 μB on only half of the Ni and 0.2 μB on Rh)", "energy_meV_per_magnetic_atom": 6.0}]}, "ground_state": {"method": "r²SCAN", "program": "dft", "energy_above_hull_meV_per_atom": 88}, "notes_on_the_results": {"notes": ["By their coarse meshes of k-points, the list's energies can be several meV off.", "The magnetic order is undecided, since the lowest states are too close to rank with confidence. One of them has a net moment of 1.5 μB per formula unit, and the values are for another. Spins are parallel out to 7.39 Å, and opposed in all of the Ni3–Ni3 pairs at 7.72 Å and in none at 8.06 Å. The spins form (001) layers 1.3 to 7.2 Å apart, three up and three down. DFT often gives a metal weak moments that the real one lacks, so this one's may not be real.", "This is the lowest state found from nine collinear starts. The list's distances and energies, per magnetic atom, are from rougher runs with fewer k-points, on the structure relaxed from parallel spins. With the full k-points, and relaxed only where that promised a gain, this state lies 0.6 meV per magnetic atom below parallel spins. Relaxing this order promised next to no gain, so its structure is the one to which the parallel start relaxed. The list leaves out the state without moments, which lies at +9.2. The atoms that count as magnetic here are half of the Ni and all of the Rh.", "The ground state leaves out spin–orbit coupling, which is strong on Rh, and can change or remove the moments, and with them the order and any gap."]}}